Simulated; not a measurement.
{"material": "amorphous As₄₄Ge₂₂Se₃₄", "nominal_atomic_percent": {"As": 44.0, "Ge": 22.0, "Se": 34.0}, "how_its_cells_were_made": "A learned potential (a NEP) cooled 6 melts of about 100 atoms (starting temperature 1200 K) at 0.7 K/ps, under 0.3 GPa, and another, PET-MAD, annealed them. VASP, in r²SCAN+rVV10 without spin, then relaxed each glass's atoms and volume at 0 K. The melts were cooled under a load, which was chosen to bring six trial glasses near their measured densities. So fast a quench leaves more disorder than a real glass has, and the composition may really crystallise or unmix.", "cell": "Number 1 of 6. One cell's values scatter about the glass's.", "atoms_in_the_cell": {"As": 44, "Ge": 22, "Se": 34}, "structure": {"method": "A learned potential's quench, last relaxed in r²SCAN+rVV10 by our DFT code.", "cubic_cell_side_angstrom": 14.145, "positions_angstrom": {"As": [[12.45, 4.78, 13.52], [4.13, 13.41, 9.32], [6.81, 1.74, 5.04], [10.08, 4.04, 13.31], [5.24, 0.32, 12.94], [1.82, 6.66, 6.98], [11.08, 8.72, 7.6], [3.96, 9.63, 9.47], [0.58, 13.93, 13.06], [9.89, 5.7, 10.3], [2.07, 2.38, 12.76], [13.04, 1.33, 12.17], [3.57, 9.06, 13.26], [5.35, 6.39, 8.26], [12.87, 2.49, 0.2], [10.29, 13.55, 10.45], [5.12, 8.54, 5.9], [8.42, 11.06, 11.54], [3.62, 9.6, 2.51], [2.71, 8.8, 6.08], [5.6, 0.94, 1.98], [5.01, 3.11, 10.16], [1.09, 2.88, 0.87], [5.59, 10.0, 3.92], [6.23, 5.24, 10.27], [5.16, 12.37, 4.76], [10.64, 3.39, 10.97], [6.21, 11.44, 1.04], [5.5, 2.84, 3.27], [1.08, 4.19, 11.41], [8.17, 4.35, 9.03], [3.05, 6.42, 9.08], [4.75, 11.42, 7.92], [10.58, 10.97, 8.5], [12.25, 12.36, 7.38], [11.0, 0.01, 12.73], [1.98, 11.24, 3.29], [12.35, 0.02, 9.13], [3.8, 10.87, 11.63], [11.74, 11.98, 11.76], [6.99, 13.81, 3.64], [2.09, 5.8, 0.64], [3.75, 12.94, 2.88], [4.23, 7.05, 11.98]], "Ge": [[0.09, 7.16, 1.25], [13.69, 13.04, 1.11], [8.66, 11.59, 7.11], [9.73, 8.64, 5.55], [9.4, 5.75, 4.38], [4.56, 6.19, 0.11], [4.53, 2.73, 12.56], [8.79, 2.73, 3.9], [11.41, 0.27, 3.72], [2.27, 0.35, 4.01], [1.92, 6.27, 12.41], [0.59, 0.82, 2.29], [2.4, 7.97, 3.82], [0.35, 8.2, 8.21], [5.46, 6.31, 4.54], [2.69, 1.36, 6.89], [7.73, 12.34, 13.56], [5.89, 9.33, 13.98], [10.88, 14.08, 6.21], [0.45, 8.26, 11.91], [2.78, 4.02, 9.64], [1.41, 10.57, 11.28]], "Se": [[5.56, 4.01, 0.14], [1.64, 10.28, 8.83], [0.54, 12.77, 10.94], [3.13, 5.78, 3.68], [4.88, 0.79, 7.59], [8.82, 10.73, 4.91], [6.03, 13.75, 10.7], [13.14, 9.12, 6.48], [8.44, 2.45, 10.51], [5.23, 4.73, 6.57], [1.47, 13.62, 6.11], [6.98, 9.15, 11.84], [1.37, 2.46, 8.49], [13.11, 7.71, 10.09], [13.14, 8.53, 13.74], [7.6, 0.57, 13.41], [13.16, 1.87, 3.75], [11.67, 1.73, 7.57], [8.58, 13.92, 6.91], [8.17, 4.7, 2.65], [9.71, 1.19, 2.33], [8.2, 6.88, 6.12], [11.95, 12.35, 2.69], [0.07, 8.22, 3.34], [10.68, 7.61, 3.64], [10.36, 10.17, 12.55], [6.23, 7.45, 1.29], [10.45, 3.83, 5.28], [2.94, 2.51, 4.84], [6.96, 10.79, 8.58], [8.99, 6.04, 12.52], [12.56, 5.5, 1.67], [1.12, 11.26, 1.04], [8.63, 11.44, 1.4]]}}, "density": {"method": "The volume that VASP's r²SCAN+rVV10 gave after the learned potential's quench.", "known_error": "It was about 4% under the measured density in 32 chalcogenide glasses and films.", "g_per_cm3": 4.45}, "thermal_conductivity": {"method": "Calculated by the harmonic theory of Allen and Feldman, in r²SCAN+rVV10 without spin, by our plane-wave PAW DFT code. That relaxed the cell's atoms again at its volume, to 0.003 eV/Å, and found its force constants by perturbation theory, at 300 eV and Γ. They were interpolated to 4×4×4 wavevectors, with the long-ranged forces of the Born charges. A mode's diffusivity sums its couplings to the others by the heat flux, and we gave that sum's delta function a Gaussian's standard deviation of 0.44 meV, which is four spacings of the lower half of the modes. The modes have Bose–Einstein statistics, and the structure is frozen at every temperature. Anharmonicity, the long free paths of sound waves, any electrons' heat and a film's interfaces are left out.", "known_error": "It usually reads low, and it failed its check on changes. For about 35 chalcogenide glasses and films at room temperature, it gave a median of about 0.75 of the measured value, and 0.6 to 1.15 for eight in ten. Most bulk selenides read about 0.7, as did Ge₂Sb₂Te₅, the best-measured film, while one laboratory's films and two Te-rich glasses mostly read high. It followed the changes among bulk Ge–Ga–Se glasses, but among like tellurides it did worse than assuming none. Other temperatures are unchecked, and many such glasses soften or crystallise below 600 K.", "at_300_k_w_per_m_k": 0.173, "along_x_y_and_z_at_300_k_w_per_m_k": [0.166, 0.187, 0.165], "by_temperature_w_per_m_k": {"100 K": 0.155, "150 K": 0.165, "200 K": 0.169, "250 K": 0.171, "300 K": 0.173, "400 K": 0.174, "500 K": 0.174, "600 K": 0.175}}, "dielectric_response": {"method": "Perturbation theory in r²SCAN+rVV10 by our DFT code, on one shifted k-point, with the ions' part from the harmonic modes at Γ. One soft mode can dominate that part in a cell.", "known_error": "These weren't checked against measurements, and defect levels in a quenched cell's gap can inflate them. In 99 chalcogenide cells the electronic constant was a median 6% above that of a method in VASP, and the static one 9%. In this cell, the program warned that the k-points may be too few for this response.", "electronic_dielectric_constant": 9.94, "static_dielectric_constant": 12.6, "mean_born_charges_e": {"As": 0.16, "Ge": 1.94, "Se": -1.47}}, "run_times": ["r²SCAN+rVV10 relaxation, perturbation theory with a field and Allen–Feldman sums in our DFT code (100 atoms): 1,028 s on 16 vCPUs (AMD EPYC)."]}